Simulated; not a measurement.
{"formula": "Sc3Ni3Zn8", "space_group": "Immm", "property": "plasma frequency and Fermi velocity", "method": {"name": "r²SCAN", "program": "The DFT code and BoltzTraP2 26.3.1", "known_error": "In our tests on 28 metals, its plasma frequencies missed the measured ones by 13% in the median and were mostly too high, most of all in the magnets Fe and FeSn, at 1.7 and 2.6 times the measured."}, "notes": ["BoltzTraP2 interpolated the bands from 1106 irreducible k-points. The sums over the Fermi surface are at 300 K, without spin–orbit coupling. The plasma frequency is Drude's, unscreened. All electrons are taken to have one mean free path λ, which isn't calculated. Correlations that make electrons heavier are left out."], "values": {"plasma_frequency_eV": 3.76, "rms_fermi_velocity_1e5_m_per_s": 3.88, "resistivity_times_mean_free_path_1e-16_ohm_m2": 14.6, "lowest_plasma_frequency_eV": 2.91, "highest_plasma_frequency_eV": 4.63, "resistivity_times_mean_free_path_along_best_axis_1e-16_ohm_m2": 9.82, "resistivity_times_mean_free_path_along_worst_axis_1e-16_ohm_m2": 23.5}, "structure": {"cell": {"a": 4.099, "b": 8.789, "c": 11.737}, "sites": [["Sc", "2a", 0, 0, 0], ["Sc", "4i", 0, 0, 0.3195], ["Ni", "2d", 0.5, 0, 0.5], ["Ni", "4h", 0, 0.1876, 0.5], ["Zn", "8l", 0, 0.2816, 0.1201], ["Zn", "8l", 0, 0.361, 0.3344]], "relaxed_in": "r²SCAN", "starting_structure": "a calculated one from the Alexandria database"}, "ground_state": {"method": "r²SCAN", "program": "dft", "energy_above_hull_meV_per_atom": 52, "magnetic_order": "none"}, "notes_on_the_results": {"notes": ["The plasma frequency is 4.63 eV along a, 3.55 along c and 2.91 along b, with a root mean square of 3.76. On their own k-mesh, these sums have 0.54 states per eV and atom at the Fermi level.", "The resistivity times λ is 9.82 × 10⁻¹⁶ Ω m² along a, 16.4 along c and 23.5 along b, with a harmonic mean of 14.6."]}, "run_times": {"this_property": ["r²SCAN single point with band energies, 7 runs (14 atoms, 288 k-points): from 14 s (bands at 76 k-points) to 46 s (bands at 1,106 k-points) on 16 vCPUs, summing to 3.6 min.", "BoltzTraP2, band interpolation and Boltzmann transport, 4 runs (14 atoms, 9 bands): from 3 s (76 irreducible k-points) to 7 s (1,106 irreducible k-points) on 4 vCPUs (Intel Xeon), summing to 17 s.", "Together these used 58 vCPU-minutes."]}}